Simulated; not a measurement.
{"formula": "SrLa3As4", "space_group": "P2/c", "property": "band gap", "method": {"name": "HSE06, without phonons or spin–orbit coupling", "program": "dft", "known_error": "In our tests HSE06 closed several narrow gaps, of up to 0.3 eV, and an optical one of 0.75 eV. A zero can also be false where the real crystal has a lower symmetry."}, "structure": {"cell": {"a": 7.598, "b": 8.775, "c": 7.603, "beta": 109.6}, "sites": [["Sr", "2e", 0, 0.1243, 0.25], ["La", "2e", 0, 0.6263, 0.25], ["La", "2f", 0.5, 0.3742, 0.25], ["La", "2f", 0.5, 0.8762, 0.25], ["As", "4g", 0.2514, 0.38, 0.5056], ["As", "4g", 0.2602, 0.1302, 0.9977]], "relaxed_in": "r²SCAN+rVV10", "starting_structure": "a calculated one from the Alexandria database"}, "values": {"band_gap_eV": 0.0}, "ground_state": {"method": "r²SCAN+rVV10", "program": "dft", "energy_above_hull_meV_per_atom": 74, "band_gap_eV": 0.0, "magnetic_order": "none"}, "run_times": {"this_property": ["HSE06 single point with band energies (16 atoms, 36 k-points, bands at 12 k-points): 32 s on 32 vCPUs (Intel Xeon)."]}}